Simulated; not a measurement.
{"formula": "RbK2CdBr5", "space_group": "I4/mcm", "property": "orbital make-up of the electronic states", "method": {"name": "r²SCAN+rVV10, with Löwdin's projections of the states", "program": "our DFT code", "known_error": "In our tests on 61 crystals, our DFT code and VASP agreed within 0.05 eV on a centre and 1 point on a share nine times in ten, but another choice of orbitals often changes a share by 10 to 60% of itself, and typically moves a centre by 0.1 eV, or by 0.3 for an early metal's d and 0.7 for a metal's p."}, "notes": ["Our DFT code projects the states on free atoms' orbitals, made orthogonal by Löwdin's method, and our own script averages over energy, so counts and shares are approximate.", "A shell's centre is the mean energy of the middle 80% of its filled states, over all its element's atoms, and its marks are the means around their 10% and 90% points. Its count includes its share of the bonds, so a formally empty shell has one too.", "In our tests against measurement (in arXiv:1505.05245 and arXiv:2007.11150), r²SCAN put the d states of Zn and Cd 1.6 to 3.2 eV too high.", "Energies are from the valence-band top, and states are counted down to −17 eV. A shell may have gaps between its marks, so its centre is a mean and needn't be a level. Weight in a distant band can pull a mark far out, and the centre too.", "The shares of the highest filled and the lowest empty state are means over any states that are degenerate with them. Those within 0.3 eV can differ, since a flatter band nearby can outweigh that state.", "These states are calculated without spin–orbit coupling, which would split Br 4p and Rb 4p.", "The remaining notes are on the crystal's structure and ground state.", "The gap of a halide in r²SCAN+rVV10 is typically 25 to 35% too narrow, by our tests."], "caution": "Some of these results are doubtful; see the notes after them.", "values": {"filled_shells": {"Rb 4p": {"electrons_per_atom": 6.0, "centre_eV": -9.69, "lower_mark_eV": -9.8, "upper_mark_eV": -9.6}, "K 3p": {"electrons_per_atom": 6.0, "centre_eV": -12.46, "lower_mark_eV": -12.6, "upper_mark_eV": -12.3}, "Cd 4d": {"electrons_per_atom": 10.0, "centre_eV": -7.74, "lower_mark_eV": -7.8, "upper_mark_eV": -7.5}, "Br 4p": {"electrons_per_atom": 5.7, "centre_eV": -1.57, "lower_mark_eV": -3.0, "upper_mark_eV": -0.3}}, "shares_within_0.3_eV_of_the_valence_band_top_percent": {"Br 4p": 98, "the rest": 2}, "shares_within_0.3_eV_of_the_conduction_band_bottom_percent": {"Br 4p": 18, "the rest": 82}, "shares_of_the_highest_filled_state_percent": {"Br 4p": 99, "the rest": 1}, "shares_of_the_lowest_empty_state_percent": {"Br 4p": 14, "the rest": 86}}, "structure": {"cell": {"a": 8.773, "c": 15.436}, "sites": [["Rb", "4a", 0, 0, 0.25], ["K", "8h", 0.1528, 0.6528, 0], ["Cd", "4b", 0, 0.5, 0.25], ["Br", "4c", 0, 0, 0], ["Br", "16l", 0.1598, 0.6598, 0.357]], "relaxed_in": "r²SCAN+rVV10", "starting_structure": "a calculated one from the Alexandria database"}, "ground_state": {"method": "r²SCAN+rVV10", "program": "our DFT code", "energy_above_hull_meV_per_atom": 32, "magnetic_order": "none"}, "notes_on_the_results": {"notes": ["The highest energy at which Rb 4p holds most of the states is −9.62 eV, and the next band begins 1.80 eV above that. The highest energy at which K 3p holds most of the states is −12.02 eV, and the next band begins 2.25 eV above that.", "The rest of the states lies in shells that aren't named, such as most elements' outer s, or in no orbital, as between the atoms. At the conduction-band bottom it is so large that the named shells are a poor description. Most metals' empty p shells aren't projected on, so their neighbours' counts and shares take in part of that weight."]}, "run_times": {"this_property": ["Our DFT code, r²SCAN+rVV10 single point with density of states (18 atoms, 4×4×4 k-mesh, 8×8×8 k-mesh for the density of states): 42 s on 16 vCPUs (Intel Xeon)."]}}